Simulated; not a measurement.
{"material": "ScRu2", "structure_type": "space group P6_3/mmc", "space_group": "P6_3/mmc (194)", "method": "Plane-wave PAW DFT, on a perfect, fully ordered crystal. r²SCAN, PBEsol and RPBE each relaxed it at 0 K within its space group, and searched its primitive cell for a lower electronic or magnetic state. Each keeps its own lattice. The main method is r²SCAN, whose lattice and moments any further method takes, with no such search. Spin–orbit coupling is left out unless it's named. Each film or square line is a flawless single crystal at 295 K, with the bulk's bands, and with walls that are assumed to scatter every electron diffusely. Grain boundaries, liners, surface states and confinement are left out, so the narrowest widths only show that model's limit. It's solved in the relaxation-time approximation, in which each state takes the transport time of the nearest patch of the Fermi surface in the bulk's full Boltzmann solution for scattering by phonons. A mean is over 192 evenly spread orientations, as for long grains in series.", "lab_check": "This model passed its lab check on elemental metals' films. With diffuse faces the main method differed from 16 measured rises in resistivity of thin single-crystal films, of 6 elemental metals and nearly all from one laboratory, by 39% on average (12 too low), where our limit for passing is 50%, and gave about half of the one magnet's. It differed from 12 less certain values by a factor of 1.5 on average. An earlier study of this model missed a stricter limit on more films. Lines are unchecked. No compound has a firm check.", "conventional_cell_by_method": {"r²SCAN": {"a_A": 5.0948, "c_A": 8.611}, "PBEsol": {"a_A": 5.0762, "c_A": 8.5155}, "RPBE": {"a_A": 5.166, "c_A": 8.6723}}, "primitive_cell_in_r²SCAN": {"vectors_A": [[5.0948, 0.0, 0.0], [-2.5474, 4.4122, 0.0], [0.0, 0.0, 8.611]], "fractional_sites": [["Sc", 0.3333, 0.6667, 0.0683], ["Sc", 0.6667, 0.3333, 0.5683], ["Sc", 0.6667, 0.3333, 0.9317], ["Sc", 0.3333, 0.6667, 0.4317], ["Ru", 0.0, 0.0, 0.0], ["Ru", 0.0, 0.0, 0.5], ["Ru", 0.828, 0.6559, 0.25], ["Ru", 0.3441, 0.172, 0.25], ["Ru", 0.828, 0.172, 0.25], ["Ru", 0.172, 0.3441, 0.75], ["Ru", 0.6559, 0.828, 0.75], ["Ru", 0.172, 0.828, 0.75]]}, "largest_difference_from_a_fuller_solution_on_the_Cartesian_axes_at_5_to_20_nm_percent": {"r²SCAN": 0.5, "PBEsol": 0.2, "RPBE": 0.3, "r²SCAN with spin–orbit coupling": 0.3}, "widths_nm": [2, 3, 4, 5, 7, 10, 15, 20, 30, 50], "mean_resistivity_uohm_cm": {"r²SCAN": {"bulk": 64.4, "film": [95.2, 84.8, 79.5, 76.3, 72.7, 70.1, 68.1, 67.1, 66.2, 65.5], "line": [125.0, 104.0, 94.0, 87.8, 80.8, 75.6, 71.7, 69.8, 68.0, 66.5]}, "PBEsol": {"bulk": 58.8, "film": [88.3, 78.4, 73.3, 70.2, 66.8, 64.2, 62.3, 61.4, 60.5, 59.8], "line": [117.0, 97.2, 87.3, 81.3, 74.5, 69.6, 65.8, 64.0, 62.2, 60.8]}, "RPBE": {"bulk": 70.2, "film": [102.0, 91.2, 85.7, 82.4, 78.7, 76.0, 74.0, 73.0, 72.0, 71.3], "line": [132.0, 111.0, 101.0, 94.2, 87.0, 81.7, 77.7, 75.8, 73.9, 72.4]}, "r²SCAN with spin–orbit coupling": {"bulk": 73.8, "film": [106.0, 94.8, 89.3, 86.0, 82.3, 79.6, 77.6, 76.6, 75.6, 74.9], "line": [136.0, 115.0, 104.0, 97.8, 90.6, 85.3, 81.3, 79.4, 77.5, 76.0]}}, "least_and_most_of_the_orientations_tried_in_r²SCAN_uohm_cm": {"film": {"5 nm": [49.4, 89.7], "10 nm": [47.1, 81.5], "20 nm": [45.9, 77.7]}, "line": {"5 nm": [53.8, 101.0], "10 nm": [49.3, 87.3], "20 nm": [47.0, 80.5]}}, "by_top_face_in_r²SCAN_uohm_cm": {"(0001), with the current along [11-20]": {"film": {"5 nm": 85.4, "10 nm": 79.5, "20 nm": 76.8}, "line": {"5 nm": 99.0, "10 nm": 86.1, "20 nm": 79.9}}, "(0001), with the current at right angles to [11-20]": {"film": {"5 nm": 85.4, "10 nm": 79.5, "20 nm": 76.8}, "line": {"5 nm": 101.0, "10 nm": 86.9, "20 nm": 80.3}}, "(10-10), with the current along [-12-10]": {"film": {"5 nm": 87.6, "10 nm": 80.7, "20 nm": 77.3}, "line": {"5 nm": 99.1, "10 nm": 86.1, "20 nm": 79.9}}, "(10-10), with the current at right angles to [-12-10]": {"film": {"5 nm": 49.4, "10 nm": 47.1, "20 nm": 45.9}, "line": {"5 nm": 53.8, "10 nm": 49.3, "20 nm": 47.0}}, "(11-20), with the current along [0001]": {"film": {"5 nm": 49.6, "10 nm": 47.1, "20 nm": 46.0}, "line": {"5 nm": 53.8, "10 nm": 49.3, "20 nm": 47.0}}, "(11-20), with the current at right angles to [0001]": {"film": {"5 nm": 89.7, "10 nm": 81.5, "20 nm": 77.7}, "line": {"5 nm": 101.0, "10 nm": 86.9, "20 nm": 80.3}}, "(10-11), with the current along [-12-10]": {"film": {"5 nm": 88.2, "10 nm": 80.9, "20 nm": 77.4}, "line": {"5 nm": 100.0, "10 nm": 86.8, "20 nm": 80.3}}, "(10-11), with the current at right angles to [-12-10]": {"film": {"5 nm": 60.2, "10 nm": 55.3, "20 nm": 53.1}, "line": {"5 nm": 66.6, "10 nm": 58.6, "20 nm": 54.7}}}, "mean_resistivity_of_a_10_nm_line": {"range_across_methods_as_percent_of_their_mean": 20.0, "over_copper's_in_the_same_functional": {"r²SCAN": 9.31, "PBEsol": 8.67, "RPBE": 9.42, "r²SCAN with spin–orbit coupling": 10.5}}, "mean_resistivity_of_a_5_nm_line": {"range_across_methods_as_percent_of_their_mean": 18.0, "over_copper's_in_the_same_functional": {"r²SCAN": 6.05, "PBEsol": 5.66, "RPBE": 6.11, "r²SCAN with spin–orbit coupling": 6.74}}, "run_times": ["r²SCAN relaxation of the crystal, with a search for lower electronic states, in the DFT code (12 atoms): 275 s on 32 vCPUs (AMD EPYC 9755).", "PBEsol relaxation of the crystal, with a search for lower electronic states, in the DFT code (12 atoms): 107 s on 32 vCPUs (Intel Xeon).", "RPBE relaxation of the crystal, with a search for lower electronic states, in the DFT code (12 atoms): 113 s on 32 vCPUs (AMD EPYC 9755).", "r²SCAN phonons and phonon-limited resistivity, in the DFT code (12 atoms): 8,041 s on 32 vCPUs (Intel Xeon).", "PBEsol phonons and phonon-limited resistivity, in the DFT code (12 atoms): 196 s on one H100.", "RPBE phonons and phonon-limited resistivity, in the DFT code (12 atoms): 185 s on one H100.", "r²SCAN with spin–orbit coupling phonons and phonon-limited resistivity, in the DFT code (12 atoms): 16,531 s on 32 vCPUs (Intel Xeon)."]}